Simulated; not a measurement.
{"formula": "Sc2GaP", "space_group": "Cmcm", "property": "orbital make-up of the electronic states", "method": {"name": "r²SCAN, with Löwdin's projections of the states", "program": "our DFT code", "known_error": "In our tests on 61 crystals, our DFT code and VASP agreed within 0.05 eV on a centre and 1 point on a share nine times in ten, but another choice of orbitals often changes a share by 10 to 60% of itself, and typically moves a centre by 0.1 eV, or by 0.3 for an early metal's d and 0.7 for a metal's p."}, "notes": ["Our DFT code projects the states on free atoms' orbitals, made orthogonal by Löwdin's method, and our own script averages over energy, so counts and shares are approximate.", "A shell's centre is the mean energy of the middle 80% of its filled states, over all its element's atoms, and its marks are the means around their 10% and 90% points. Its count includes its share of the bonds, so a formally empty shell has one too.", "Energies are from the Fermi level, and states are counted down to −17 eV. A shell may have gaps between its marks, so its centre is a mean and needn't be a level. Weight in a distant band can pull a mark far out, and the centre too.", "Densities of states are of both spins, and are converged to about 5%, except beside narrow peaks and in dips. Those at the Fermi level are averaged over about 0.1 eV, so beside a steep edge they take in its tail.", "The rest of the states lies in shells that aren't named, such as most elements' outer s, or in no orbital, as between the atoms. Most metals' empty p shells aren't projected on, so their neighbours' counts and shares take in part of that weight.", "The d shell of Sc is wide enough to take in part of the neighbours' states, so its weight in the filled states and at the Fermi level can be too high."], "structure": {"cell": {"a": 3.861, "b": 21.032, "c": 3.836}, "sites": [["Sc", "4c", 0, 0.0676, 0.25], ["Sc", "4c", 0, 0.3125, 0.25], ["Ga", "4c", 0, 0.4612, 0.25], ["P", "4c", 0, 0.1885, 0.25]], "relaxed_in": "r²SCAN", "starting_structure": "a calculated one from the Alexandria database"}, "values": {"filled_shells": {"Sc 3d": {"electrons_per_atom": 1.8, "centre_eV": -2.16, "lower_mark_eV": null, "upper_mark_eV": -0.3}, "Ga 4s": {"electrons_per_atom": 1.1, "centre_eV": -6.47, "lower_mark_eV": -8.8, "upper_mark_eV": -3.0}, "Ga 4p": {"electrons_per_atom": 2.6, "centre_eV": -2.27, "lower_mark_eV": null, "upper_mark_eV": -0.6}, "P 3p": {"electrons_per_atom": 4.1, "centre_eV": -2.93, "lower_mark_eV": -4.3, "upper_mark_eV": -1.7}}, "states_at_the_fermi_level_per_eV_per_atom": 0.47, "mean_states_per_eV_per_atom_in_ranges_from_the_fermi_level": {"−1.5 to 0 eV": 0.46, "−0.3 to 0 eV": 0.39, "0 to 0.3 eV": 0.54, "0 to 1.5 eV": 0.5}, "shares_at_the_fermi_level_percent": {"Sc 3d": 76, "Ga 4p": 16, "P 3p": 3, "Ga 4s": 1, "the rest": 5}, "states_at_the_fermi_level_per_eV_per_atom_of_its_element": {"Sc 3d": 0.71, "Ga 4s": 0.016, "Ga 4p": 0.3, "P 3p": 0.05}}, "ground_state": {"method": "r²SCAN", "program": "our DFT code", "energy_above_hull_meV_per_atom": 8, "magnetic_order": "none"}, "notes_on_the_results": {"notes": ["Part of Sc 3d lies far down, among the s bands, which pull its lower mark down to −6.4 eV, so that isn't given as a value.", "Part of Ga 4p lies far down, among the s bands, which pull its lower mark down to −6.4 eV, so that isn't given as a value.", "Within 1.5 eV of the Fermi level the density of states, per eV and atom and averaged over about 0.1 eV, is highest (0.96) at the upper end of that range. Within 1.5 eV of the Fermi level it is lowest (0.27) at −0.50 eV."]}, "run_times": {"this_property": ["Our DFT code, r²SCAN single point with density of states (8 atoms, 9×9×9 k-mesh, 17×17×17 k-mesh for the density of states): 37 s on 16 vCPUs (AMD EPYC)."]}}